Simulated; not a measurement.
{"material": "CuZn(110) on KBr(001) (rock salt structure)", "family": "metal films on oxides and halides", "design": {"metal": "CuZn(110)", "substrate": "KBr(001)"}, "interface": "CuZn(110) on KBr(001) (rock salt structure)", "metal_structure": "caesium chloride", "model": "A clean film on a clean face, at 0 K. It is strained to a common cell with at least six of its atoms to a layer, and never to a smaller one or a multiple of that, even where the two lattices match, so it usually meets the face at many different sites. The work of adhesion is the work to part them, or twice the metal's surface energy if that is less. The contact angle follows from it by the Young–Dupré equation.", "method": "r²SCAN+rVV10 with PAW, in the DFT code. The learned potential PET-MAD searched for the face's reconstruction and the film's placing, and DFT relaxed the lowest that it found, with the ceramic's lower half held and the film's outer layers rigid. There is no dipole correction. Each material's crystal, the ceramic's surface energy and the metal's were calculated once beforehand, and aren't among this design's timed runs. The crystals are from the DFT code, and a surface energy whose method isn't given above is from the DFT code.", "check_against_measurements": {"summary": "The work of adhesion was compared with published wetting, mostly read at second hand (Harding 1970, Ogino 1973, Li 1992, Gladkikh 2015, and others). Nearly all is of liquid drops, whose works were divided by 0.78, the median ratio of the liquids' measured tensions to the calculated surface energies. On 46 pairs, changes were 0.73 J/m² off, against 0.84 for predicting none, but changes of substrate alone were no better than predicting none, and Fe, Co and Ni on silica came out about 1 J/m² too low. So the least change is supported only for a change of metal. A single contact angle, fitted to all pairs, does better, at 0.60. Pairs that reacted in the laboratory were left out, though some are allowed here, such as Ti on MgO. The angle was not scored, and the height and the barrier are unchecked. Three pairs that were found later, on Y₂O₃ and BaTiO₃, were missed by 0.4 to 0.6 J/m², and leave those figures nearly as they are. Only 16 of the listed crystals were compared, so the rest are unchecked, as are films of Sb, Bi and compounds.", "properties": {"work of adhesion": {"bar": "missed, with an error in a change of 0.73 J/m² where at most 0.45 was allowed, and 73% of signs right where 80% were needed", "least_change_taken_as_resolved": "0.8 J/m²"}}, "failed": {"a work of adhesion's change between two substrates": "an error in a change of 0.68 J/m², against a bar of 0.45 and 0.60 for predicting no change"}}, "warnings": ["The film is perfectly ordered, and none of its elements is let gather at a face. Its contact angle is only formal."], "work_of_adhesion_J_per_m2": 0.32, "work_to_part_J_per_m2": 0.32, "work_to_part_before_sides_relax_J_per_m2": 0.34, "work_to_part_by_PET_MAD_J_per_m2": 0.15, "given_back_as_sides_relax_J_per_m2": {"film": 0.02, "ceramic": 0.0}, "contact_angle_degrees": 143, "metal_surface_energy_J_per_m2": 1.61, "ceramic_surface_energy_mean_of_both_faces_J_per_m2": 0.19, "first_layer_above_highest_ceramic_atom_angstrom": 3.22, "first_layer_to_nearest_ceramic_atom": {"Cu–Br": {"least_angstrom": 3.28, "mean_angstrom": 3.87, "film_atoms": 11, "film_atoms_near_the_least": 3, "near_means_within_angstrom": 0.35}, "Cu–K": {"least_angstrom": 3.61, "mean_angstrom": 3.9, "film_atoms": 11, "film_atoms_near_the_least": 8, "near_means_within_angstrom": 0.35}, "Zn–Br": {"least_angstrom": 2.84, "mean_angstrom": 3.69, "film_atoms": 11, "film_atoms_near_the_least": 2, "near_means_within_angstrom": 0.35}, "Zn–K": {"least_angstrom": 3.49, "mean_angstrom": 3.75, "film_atoms": 11, "film_atoms_near_the_least": 8, "near_means_within_angstrom": 0.35}}, "in_the_top_angstrom_of_a_cell_of_the_bare_face": "1 Br and 1 K", "area_angstrom2": 128.2, "film_principal_strains": [0.0172, -0.041], "angle_as_laid_between_film_shortest_in_plane_bond_and_face_shortest_repeat_degrees": 9.5, "k_mesh": [3, 2, 1], "electron_barrier_with_HSE06_edges_eV": 2.87, "ceramic_HSE06_gap_on_its_mesh_eV": 5.69, "barrier_range_over_the_middle_atoms_eV": 0.16, "barrier_definition": "The bulk's HSE06 conduction edge, lined up on the electrostatic potential at the slab's middle atoms, less the slab's r²SCAN+rVV10 Fermi level. The range is the span of those atoms' line-ups. That span is between single sites of a thin, relaxed slab, and isn't the mean's error. In 173 test designs the innermost atoms alone moved the mean by at most about 0.25 eV.", "crystals": ["KBr is indexed in Fm-3m, with a = 6.537 Å, as DFT relaxed it. It started from the Crystallography Open Database's entry 9008650, which PET-MAD relaxed first.", "CuZn is indexed in Pm-3m, with a = 2.906 Å, as DFT relaxed it. It started from the Crystallography Open Database's entry 9008814, which PET-MAD relaxed first."], "structure_relaxed_by_PET_MAD": {"cell_angstrom": [[9.244, 0.0, 0.0], [0.0, 13.866, 0.0], [0.0, 0.0, 27.264]], "elements": ["Br", "Br", "Br", "Br", "Br", "Br", "K", "K", "K", "K", "K", "K", "Br", "Br", "Br", "Br", "Br", "Br", "K", "K", "K", "K", "K", "K", "Br", "Br", "Br", "Br", "Br", "Br", "K", "K", "K", "K", "K", "K", "Zn", "Zn", "Zn", "Zn", "Zn", "Zn", "Zn", "Zn", "Zn", "Zn", "Zn", "Cu", "Cu", "Cu", "Cu", "Cu", "Cu", "Cu", "Cu", "Cu", "Cu", "Cu", "Zn", "Zn", "Zn", "Zn", "Zn", "Zn", "Zn", "Zn", "Zn", "Zn", "Zn", "Cu", "Cu", "Cu", "Cu", "Cu", "Cu", "Cu", "Cu", "Cu", "Cu", "Cu", "Zn", "Zn", "Zn", "Zn", "Zn", "Zn", "Zn", "Zn", "Zn", "Zn", "Zn", "Cu", "Cu", "Cu", "Cu", "Cu", "Cu", "Cu", "Cu", "Cu", "Cu", "Cu", "Zn", "Zn", "Zn", "Zn", "Zn", "Zn", "Zn", "Zn", "Zn", "Zn", "Zn", "Cu", "Cu", "Cu", "Cu", "Cu", "Cu", "Cu", "Cu", "Cu", "Cu", "Cu"], "positions_angstrom": [[2.312, 2.307, 5.5], [2.312, 6.929, 5.5], [2.312, 11.551, 5.5], [6.934, 2.307, 5.5], [6.934, 6.929, 5.5], [6.934, 11.551, 5.5], [0.002, 13.861, 5.517], [0.002, 4.617, 5.517], [0.002, 9.239, 5.517], [4.624, 13.861, 5.517], [4.624, 4.617, 5.517], [4.624, 9.239, 5.517], [0.0, 0.0, 8.8], [0.0, 4.622, 8.8], [0.0, 9.244, 8.8], [4.622, 0.0, 8.8], [4.622, 4.622, 8.8], [4.622, 9.244, 8.8], [2.311, 2.311, 8.8], [2.311, 6.933, 8.8], [2.311, 11.555, 8.8], [6.933, 2.311, 8.8], [6.933, 6.933, 8.8], [6.933, 11.555, 8.8], [2.299, 2.31, 12.035], [2.314, 6.923, 12.043], [2.309, 11.557, 12.35], [6.914, 2.327, 12.052], [6.946, 6.912, 12.054], [6.928, 11.556, 12.088], [-0.022, 0.009, 12.126], [-0.0, 4.586, 12.1], [-0.006, 9.18, 12.135], [4.62, 0.056, 12.129], [4.612, 4.645, 12.099], [4.635, 9.224, 12.12], [8.622, 15.403, 15.417], [10.293, 5.351, 15.443], [7.788, 6.565, 15.295], [9.448, 10.389, 15.476], [11.136, 14.149, 15.44], [12.841, 17.882, 15.454], [11.999, 9.073, 15.443], [13.685, 12.848, 15.487], [6.102, 16.666, 15.297], [14.514, 7.83, 15.426], [6.942, 11.615, 15.17], [6.531, 14.122, 15.56], [8.208, 17.928, 15.576], [5.684, 5.3, 15.571], [7.365, 9.104, 15.563], [8.999, 12.91, 15.58], [10.686, 16.699, 15.498], [9.838, 7.882, 15.572], [11.571, 11.611, 15.274], [13.291, 15.351, 15.572], [12.45, 6.53, 15.489], [14.129, 10.322, 15.578], [7.772, 13.514, 17.651], [9.461, 17.269, 17.632], [6.936, 18.534, 17.637], [8.607, 8.471, 17.649], [10.332, 12.199, 17.554], [11.968, 16.028, 17.587], [11.15, 7.175, 17.584], [12.786, 11.006, 17.554], [14.512, 14.731, 17.645], [13.656, 5.935, 17.627], [6.102, 9.688, 17.647], [7.341, 16.029, 17.547], [9.026, 5.944, 17.601], [6.533, 7.169, 17.552], [8.168, 11.009, 17.573], [9.881, 14.736, 17.62], [11.558, 18.534, 17.6], [10.723, 9.683, 17.615], [12.395, 13.518, 17.618], [14.093, 17.254, 17.608], [13.236, 8.464, 17.626], [5.706, 12.189, 17.579], [8.631, 15.408, 19.709], [10.311, 5.323, 19.709], [7.79, 6.584, 19.709], [9.471, 10.365, 19.709], [11.152, 14.147, 19.709], [12.833, 17.929, 19.709], [11.992, 9.105, 19.709], [13.673, 12.886, 19.709], [6.11, 16.668, 19.709], [14.513, 7.844, 19.709], [6.95, 11.626, 19.709], [6.53, 14.147, 19.709], [8.21, 17.929, 19.709], [5.689, 5.323, 19.709], [7.37, 9.105, 19.709], [9.051, 12.886, 19.709], [10.732, 16.668, 19.709], [9.891, 7.844, 19.709], [11.572, 11.626, 19.709], [13.253, 15.408, 19.709], [12.412, 6.584, 19.709], [14.093, 10.365, 19.709], [7.79, 13.517, 21.764], [9.471, 17.298, 21.764], [6.95, 18.559, 21.764], [8.631, 8.474, 21.764], [10.311, 12.256, 21.764], [11.992, 16.038, 21.764], [11.152, 7.214, 21.764], [12.833, 10.996, 21.764], [14.513, 14.777, 21.764], [13.673, 5.953, 21.764], [6.11, 9.735, 21.764], [7.37, 16.038, 21.764], [9.051, 5.953, 21.764], [6.53, 7.214, 21.764], [8.21, 10.996, 21.764], [9.891, 14.777, 21.764], [11.572, 18.559, 21.764], [10.732, 9.735, 21.764], [12.412, 13.517, 21.764], [14.093, 17.298, 21.764], [13.253, 8.474, 21.764], [5.689, 12.256, 21.764]]}, "structure_relaxed_by_DFT": {"cell_angstrom": [[9.244, 0.0, 0.0], [0.0, 13.866, 0.0], [0.0, 0.0, 27.264]], "elements": ["Br", "Br", "Br", "Br", "Br", "Br", "K", "K", "K", "K", "K", "K", "Br", "Br", "Br", "Br", "Br", "Br", "K", "K", "K", "K", "K", "K", "Br", "Br", "Br", "Br", "Br", "Br", "K", "K", "K", "K", "K", "K", "Zn", "Zn", "Zn", "Zn", "Zn", "Zn", "Zn", "Zn", "Zn", "Zn", "Zn", "Cu", "Cu", "Cu", "Cu", "Cu", "Cu", "Cu", "Cu", "Cu", "Cu", "Cu", "Zn", "Zn", "Zn", "Zn", "Zn", "Zn", "Zn", "Zn", "Zn", "Zn", "Zn", "Cu", "Cu", "Cu", "Cu", "Cu", "Cu", "Cu", "Cu", "Cu", "Cu", "Cu", "Zn", "Zn", "Zn", "Zn", "Zn", "Zn", "Zn", "Zn", "Zn", "Zn", "Zn", "Cu", "Cu", "Cu", "Cu", "Cu", "Cu", "Cu", "Cu", "Cu", "Cu", "Cu", "Zn", "Zn", "Zn", "Zn", "Zn", "Zn", "Zn", "Zn", "Zn", "Zn", "Zn", "Cu", "Cu", "Cu", "Cu", "Cu", "Cu", "Cu", "Cu", "Cu", "Cu", "Cu"], "positions_angstrom": [[2.312, 2.307, 5.5], [2.312, 6.929, 5.5], [2.312, 11.551, 5.5], [6.934, 2.307, 5.5], [6.934, 6.929, 5.5], [6.934, 11.551, 5.5], [0.002, 13.861, 5.517], [0.002, 4.617, 5.517], [0.002, 9.239, 5.517], [4.624, 13.861, 5.517], [4.624, 4.617, 5.517], [4.624, 9.239, 5.517], [0.0, 0.0, 8.8], [0.0, 4.622, 8.8], [0.0, 9.244, 8.8], [4.622, 0.0, 8.8], [4.622, 4.622, 8.8], [4.622, 9.244, 8.8], [2.311, 2.311, 8.8], [2.311, 6.933, 8.8], [2.311, 11.555, 8.8], [6.933, 2.311, 8.8], [6.933, 6.933, 8.8], [6.933, 11.555, 8.8], [2.303, 2.325, 12.058], [2.325, 6.924, 12.059], [2.314, 11.56, 12.104], [6.9, 2.322, 12.101], [6.974, 6.927, 12.108], [6.934, 11.559, 12.17], [0.012, 0.003, 12.066], [0.006, 4.59, 12.047], [0.034, 9.208, 12.063], [4.594, 0.045, 12.06], [4.622, 4.657, 12.045], [4.614, 9.247, 12.064], [8.616, 15.363, 15.338], [10.273, 5.308, 15.36], [7.762, 6.545, 15.156], [9.448, 10.333, 15.378], [11.12, 14.12, 15.354], [12.828, 17.865, 15.363], [11.979, 9.054, 15.356], [13.654, 12.839, 15.38], [6.095, 16.626, 15.169], [14.485, 7.81, 15.343], [6.929, 11.585, 15.014], [6.514, 14.092, 15.508], [8.177, 17.905, 15.515], [5.682, 5.264, 15.514], [7.345, 9.075, 15.509], [8.991, 12.863, 15.525], [10.684, 16.663, 15.45], [9.827, 7.836, 15.51], [11.549, 11.588, 15.38], [13.272, 15.335, 15.509], [12.416, 6.511, 15.448], [14.11, 10.306, 15.524], [7.761, 13.5, 17.566], [9.441, 17.247, 17.54], [6.922, 18.506, 17.559], [8.599, 8.46, 17.562], [10.293, 12.176, 17.506], [11.96, 16.001, 17.504], [11.129, 7.148, 17.504], [12.797, 10.973, 17.504], [14.491, 14.689, 17.56], [13.648, 5.904, 17.537], [6.084, 9.647, 17.565], [7.312, 16.006, 17.428], [8.995, 5.929, 17.478], [6.536, 7.134, 17.426], [8.127, 10.99, 17.426], [9.871, 14.717, 17.519], [11.544, 18.506, 17.495], [10.719, 9.665, 17.513], [12.369, 13.479, 17.512], [14.091, 17.215, 17.482], [13.216, 8.426, 17.52], [5.717, 12.153, 17.427], [8.642, 15.431, 19.61], [10.322, 5.347, 19.61], [7.801, 6.607, 19.61], [9.482, 10.389, 19.61], [11.163, 14.171, 19.61], [12.843, 17.952, 19.61], [12.003, 9.128, 19.61], [13.684, 12.91, 19.61], [6.12, 16.692, 19.61], [14.524, 7.868, 19.61], [6.961, 11.65, 19.61], [6.54, 14.171, 19.61], [8.221, 17.953, 19.61], [5.7, 5.347, 19.61], [7.381, 9.129, 19.61], [9.062, 12.91, 19.61], [10.742, 16.692, 19.61], [9.902, 7.868, 19.61], [11.583, 11.65, 19.61], [13.264, 15.431, 19.61], [12.423, 6.607, 19.61], [14.104, 10.389, 19.61], [7.801, 13.54, 21.665], [9.482, 17.322, 21.665], [6.961, 18.583, 21.665], [8.642, 8.498, 21.665], [10.322, 12.28, 21.665], [12.003, 16.062, 21.665], [11.163, 7.238, 21.665], [12.843, 11.019, 21.665], [14.524, 14.801, 21.665], [13.684, 5.977, 21.665], [6.12, 9.759, 21.665], [7.381, 16.062, 21.665], [9.062, 5.977, 21.665], [6.54, 7.238, 21.665], [8.221, 11.019, 21.665], [9.902, 14.801, 21.665], [11.583, 18.583, 21.665], [10.742, 9.759, 21.665], [12.423, 13.54, 21.665], [14.104, 17.322, 21.665], [13.264, 8.498, 21.665], [5.7, 12.28, 21.665]]}, "run_times": ["search of a film's placings with PET-MAD (124 atoms): 62 s on 16 vCPUs (AMD EPYC).", "r²SCAN+rVV10 relaxation of a slab, 5 runs (36 to 124 atoms): 23 to 366 s each on 16 vCPUs (AMD EPYC).", "r²SCAN+rVV10 relaxation of a joined cell (124 atoms): 411 s on 16 vCPUs (AMD EPYC).", "r²SCAN+rVV10 relaxation of a bare slab, 2 runs (36 atoms): 30 to 35 s each on 16 vCPUs (AMD EPYC).", "r²SCAN+rVV10 relaxation of a bare film in the DFT code, 2 runs (88 atoms): 183 to 228 s each on 16 vCPUs (AMD EPYC, Intel Xeon).", "r²SCAN+rVV10 single point of a crystal (2 atoms): 3 s on 16 vCPUs (AMD EPYC).", "HSE06 single point of a crystal (2 atoms): 26 s on 16 vCPUs (Intel Xeon).", "r²SCAN+rVV10 single point of a joined cell (124 atoms): 45 s on 16 vCPUs (AMD EPYC)."]}